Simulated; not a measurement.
{"formula": "ScGaSn2", "space_group": "P4/mmm", "property": "relaxed structure and formation energy", "method": {"name": "r²SCAN", "program": "dft", "known_error": "On alloys and other crystals with few anions or none in our tests, it missed measured formation enthalpies by 0.05 eV per atom and volumes by 1.5% on average. Its competing phases and elements may have used any of our builds. Put on one zero, their energies agreed within 0.13 meV per atom in nine of ten, but about one magnetic run in fifty ended in another state."}, "notes": ["A learned potential took the relaxation's first steps, and DFT finished it. No distortion of lower symmetry was looked for, except any that an order of spins or orbitals brings, so the crystal may be unstable against one.", "The values with spin–orbit coupling rest on a further run, with no atom moved. All the others leave it out.", "The hull is built from a list of measured and predicted phases of these elements, in the same method. Most of those were relaxed by a learned potential and then loosely by DFT, which in a few left the potential's cell as it was.", "In our tests the cohesive energies of 22 transition metals missed by 0.4 eV per atom on average, and a compound carries its elements' errors in proportion.", "The states at the Fermi level are averaged over about 0.1 eV.", "The formation energy is relative to hcp Sc (ferromagnetic in r²SCAN, unlike the real metal; the moments lower that metal by about 40 meV per Sc atom), α-Ga and grey Sn.", "Our list of phases has no other structure of this formula, so none was compared.", "r²SCAN puts grey tin, the reference for Sn, about 0.1 eV per atom too far below white tin, the metal (against the real difference in Mehl et al., arXiv:2010.07168). So a metal's formation energy can be about 0.1 eV too high for each Sn atom, as our fit to measured intermetallics also finds, with a wide scatter. That changes its energy above the hull only where elemental Sn is a competing phase."], "values": {"formation_energy_eV_per_atom": -0.289, "energy_above_hull_meV_per_atom": 123, "cohesive_energy_eV_per_atom": 3.64, "band_gap_eV": 0.0, "states_at_fermi_level_per_eV_per_atom": 0.43, "unenhanced_sommerfeld_coefficient_mJ_per_K2_per_mol_of_atoms": 1.01, "density_g_per_cm3": 6.65, "volume_Å3_per_atom": 21.99, "magnetic_order": "none", "formation_energy_with_spin_orbit_eV_per_atom": -0.287, "band_gap_with_spin_orbit_eV": 0.0, "states_at_fermi_level_with_spin_orbit_per_eV_per_atom": 0.43, "dimensions_of_bonding": 3, "is_polar": false, "nearest_neighbours_Å": {"Sc–Ga": 3.12, "Sn–Sn": 3.12}, "neighbours": {"Sc": "4 Ga at 3.12 Å and 8 Sn at 3.16 Å [cuboctahedron]", "Ga": "4 Sc at 3.12 Å and 8 Sn at 3.16 Å [cuboctahedron]", "Sn": "4 Sn at 3.12 Å, 4 Sc at 3.16 Å and 4 Ga at 3.16 Å [cuboctahedron]"}, "lowest_mixture_of_other_formulas": [{"formula": "ScGa2", "space_group": "Imma", "share_of_atoms": 0.375, "formation_energy_eV_per_atom": -0.624, "structure_is_from": "the Materials Project"}, {"formula": "ScSn2", "space_group": "I4_1/amd", "share_of_atoms": 0.375, "formation_energy_eV_per_atom": -0.473, "structure_is_from": "the Materials Project"}, {"formula": "Sn", "share_of_atoms": 0.25}], "energy_above_that_mixture_meV_per_atom": 123}, "structure": {"cell": {"a": 4.406, "c": 4.53}, "sites": [["Sc", "1a", 0, 0, 0], ["Ga", "1c", 0.5, 0.5, 0], ["Sn", "2e", 0, 0.5, 0.5]], "relaxed_in": "r²SCAN", "before_relaxation": {"source": "a calculated one from the Alexandria database", "space_group": "P4/mmm", "cell": {"a": 4.442, "c": 4.559}, "sites": [["Sc", "1a", 0, 0, 0], ["Ga", "1c", 0.5, 0.5, 0], ["Sn", "2e", 0, 0.5, 0.5]]}}, "notes_on_the_results": {"notes": ["No lower state came from starting with parallel or opposed spins."]}, "run_times": {"relaxation_and_ground_state": ["The learned potential PET-MAD, first guess at the structure, which DFT may not use (4 atoms): 17 s on 4 vCPUs (Intel Xeon).", "r²SCAN single point, 12 runs: from 5 s (4 atoms, 400 k-points, light settings) to 12 s (8 atoms, 192 k-points, spin-polarised, light settings) on 4 vCPUs, summing to 99 s.", "r²SCAN relaxation (4 atoms, 384 k-points, 7 steps): 13 s on 4 vCPUs (AMD EPYC).", "r²SCAN relaxation (4 atoms, 2,420 k-points, 5 steps): 8 s on 16 vCPUs (Intel Xeon).", "r²SCAN single point with band energies (4 atoms, 490 k-points, bands at 224 k-points): 9 s on 4 vCPUs (AMD EPYC).", "r²SCAN single point with density of states (4 atoms, 1,458 k-points): 12 s on 4 vCPUs (AMD EPYC).", "r²SCAN+SOC single point with density of states (4 atoms, 1,458 k-points): 12 s on 16 vCPUs (AMD EPYC).", "Together these used 15 vCPU-minutes."]}}